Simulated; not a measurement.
{"material": "amorphous B₀.₈Ba₀.₂O₁.₄ on monolayer WSe₂", "family": "amorphous insulators on monolayer channels", "design": {"channel": "WSe2", "host": "B", "guest": "Ba", "share": 0.2, "nitrogen": 0}, "what": "one periodic stack of amorphous B₀.₈Ba₀.₂O₁.₄ and monolayer WSe₂, with two interfaces", "formula": "Ba12W12B48H8O88Se24", "method": "A stack is periodic, with one perfect trigonal prismatic sheet of 12 formula units between the two faces of a film of the insulator. The film was melted and quenched alone by the learned potential PET-MAD, with every mass set to 25 u, and four hydrogens on each face, which extra anions balance (two H₂O in an oxide). Restraints kept it within 21 Å, the anions apart, and each hydrogen on an anion near its face. That potential, with D3's dispersion, laid the sheet on the film and set the stack's height. Then r²SCAN+rVV10 relaxed its atoms for up to about eight steps at Γ, and r²SCAN at one other k-point lined up the sheet and the film's middle by the potentials at their atoms. The insulator's edges are medians over 6 cells of the glass alone, which PET-MAD quenched and r²SCAN relaxed. They are from PBE0 with 1/ε∞ of exact exchange, in one snapshot of PET-MAD's zero-point and 300 K vibrations. The sheet is cut from the 2H crystal, as r²SCAN+rVV10 relaxes that. Its edges are the free sheet's in HSE06, each moved as spin–orbit coupling moves r²SCAN's. The code is our DFT code, but for the crystal, the spin–orbit shifts and the glass's ε∞, which are VASP's.", "check_against_measurements": {"summary": "This method failed its check, against 20 barriers for holes by photoemission on MoS₂ and WS₂ of one or more layers. A change of insulator was 1.31 eV off (root mean square), where 0.5 was allowed and predicting no change gives 1.28. The values were 1.0 eV off, and the worst, one each of TiO₂ and ZnO, 2.5 eV. Three changes of channel on silica were 0.95 eV off, against 0.57. Six conduction edges by internal photoemission were from 0.4 eV too low to 1.4 eV too high. These figures are from before hydrogen was tethered to the anions in the melt. The channel's gap, which the barrier for electrons subtracts, is unchecked, as are the density, the permittivity and the bonds.", "properties": {}}, "caveats": ["The barriers rest on the dipoles of the film's faces, which the potential and the assumed amount of hydrogen set, and the standard errors leave that out. The potential feels no long-range field, and nothing keeps a film unpolarised. So a stack's barriers are for the film's middle, between faces whose own can differ by 2 eV. An insulator that is grown on a sheet may meet it quite differently, and its screening of the sheet's gap isn't included.", "A stack has a gap if r²SCAN gives it over 0.3 eV at its one k-point. The others are averaged in, and the mean is unsound if they are the majority.", "By our own rule, a cell is partly crystallised if its cations' strongest Bragg peak is over half a perfect crystal's. Glassy ones have 0.15 to 0.4 of it, and some lie between.", "The hybrid's gaps of these glasses can miss those of real films by about 2 eV either way. Silica's is 9.9 eV against a measured 8.9 (Afanas'ev and Stesmans, 2000).", "The quick quench leaves defects in some films, such as molecules of water, or silicon with under four anions."], "this_stack": {"electron_barrier_ev": 2.28, "hole_barrier_ev": 4.344, "r2scan_gap_at_one_k_point_ev": 2.266}, "mean_of_all_stacks": {"electron_barrier_ev": 2.662, "hole_barrier_ev": 3.962, "percent_with_a_gap": 100.0}, "partly_crystallised": false, "strongest_bragg_peak_of_the_cations": 0.132, "closest_pair_across_without_hydrogen": {"atoms": "Se–O", "angstrom": 3.07}, "hydrogens_on_no_anion": 0, "oxygens_with_two_or_more_hydrogens": 0, "quench_ps": 15.3, "structure_from_learned_potential": {"lattice_angstrom": [[11.424, 0.0, 0.0], [-5.712, 9.894, 0.0], [0.0, 0.0, 27.755]], "sites_fractional": [["W", 0.1701, 0.676, 0.0592], ["Se", 0.8372, 0.3419, 0.9993], ["Se", 0.837, 0.3422, 0.1191], ["W", 0.3363, 0.0086, 0.0597], ["Se", 0.0041, 0.6752, 0.9988], ["Se", 0.0032, 0.6763, 0.1187], ["W", 0.1703, 0.1747, 0.0595], ["Se", 0.8373, 0.8422, 0.9983], ["Se", 0.8373, 0.8444, 0.1167], ["W", 0.3375, 0.5085, 0.0591], ["Se", 0.0052, 0.1765, 0.9988], ["Se", 0.0025, 0.1746, 0.1188], ["W", 0.5036, 0.8418, 0.059], ["Se", 0.1704, 0.5089, 0.9994], ["Se", 0.1706, 0.5088, 0.1189], ["W", 0.5039, 0.3415, 0.0597], ["Se", 0.1718, 0.0098, 0.999], ["Se", 0.1692, 0.0079, 0.1194], ["W", 0.6696, 0.6752, 0.0584], ["Se", 0.3376, 0.3403, 0.0001], ["Se", 0.3372, 0.3422, 0.1194], ["W", 0.8368, 0.0102, 0.0579], ["Se", 0.5028, 0.675, 0.9988], ["Se", 0.5038, 0.6751, 0.1186], ["W", 0.6706, 0.1753, 0.0592], ["Se", 0.3368, 0.8427, 0.9995], ["Se", 0.3371, 0.8418, 0.1192], ["W", 0.8375, 0.5088, 0.059], ["Se", 0.5031, 0.1748, 1.0], ["Se", 0.5041, 0.1751, 0.1195], ["W", 0.005, 0.8428, 0.0584], ["Se", 0.6699, 0.5073, 0.9991], ["Se", 0.671, 0.5101, 0.1187], ["W", 0.0034, 0.3418, 0.0591], ["Se", 0.669, 0.0089, 0.9986], ["Se", 0.6707, 0.0083, 0.1187], ["B", 0.5258, 0.5759, 0.3628], ["O", 0.9374, 0.5077, 0.2813], ["B", 0.1203, 0.0167, 0.3905], ["O", 0.0898, 0.4593, 0.4057], ["O", 0.335, 0.0823, 0.6061], ["B", 0.7263, 0.2334, 0.7739], ["O", 0.2954, 0.6277, 0.8346], ["O", 0.4271, 0.6145, 0.363], ["O", 0.8168, 0.2854, 0.2495], ["Ba", 0.0716, 0.4332, 0.7829], ["O", 0.4446, 0.8992, 0.7094], ["B", 0.889, 0.071, 0.5065], ["O", 0.0342, 0.3697, 0.2862], ["B", 0.8262, 0.6729, 0.4974], ["O", 0.699, 0.4007, 0.2736], ["O", 0.153, 0.0079, 0.6635], ["O", 0.2042, 0.0136, 0.7476], ["B", 0.2195, 0.6394, 0.6965], ["Ba", 0.8809, 0.3728, 0.6509], ["Ba", 0.4451, 0.0361, 0.3293], ["B", 0.8933, 0.216, 0.4754], ["O", 0.3908, 0.8845, 0.5289], ["Ba", 0.9997, 0.7927, 0.8095], ["O", 0.8181, 0.2568, 0.7409], ["B", 0.7742, 0.8033, 0.227], ["B", 0.2926, 0.0755, 0.6506], ["O", 0.6269, 0.3251, 0.5162], ["B", 0.1053, 0.9784, 0.7109], ["O", 0.471, 0.7812, 0.8714], ["O", 0.4345, 0.333, 0.4908], ["B", 0.9179, 0.8041, 0.4172], ["O", 0.5236, 0.8931, 0.6325], ["B", 0.6673, 0.9653, 0.6497], ["O", 0.246, 0.8351, 0.2815], ["O", 0.4007, 0.8099, 0.3665], ["O", 0.1298, 0.2768, 0.337], ["O", 0.0502, 0.8283, 0.567], ["O", 0.502, 0.4677, 0.3923], ["O", 0.7446, 0.7377, 0.8117], ["B", 0.6769, 0.3078, 0.8871], ["O", 0.7873, 0.1062, 0.4999], ["O", 0.9751, 0.915, 0.7218], ["B", 0.0079, 0.2675, 0.3213], ["O", 0.3948, 0.9076, 0.7892], ["B", 0.3343, 0.7434, 0.8641], ["O", 0.5795, 0.1723, 0.2478], ["O", 0.8807, 0.7138, 0.4557], ["O", 0.1236, 0.5139, 0.6946], ["O", 0.9981, 0.1842, 0.4839], ["O", 0.7279, 0.5167, 0.38], ["O", 0.8909, 0.9023, 0.2525], ["O", 0.0416, 0.0454, 0.8466], ["B", 0.4883, 0.0477, 0.7833], ["Ba", 0.1826, 0.6166, 0.3298], ["O", 0.9321, 0.5412, 0.8098], ["O", 0.5033, 0.6231, 0.8175], ["O", 0.6972, 0.817, 0.4762], ["O", 0.5191, 0.4062, 0.5709], ["B", 0.4261, 0.3899, 0.5367], ["O", 0.1976, 0.7081, 0.4916], ["O", 0.0207, 0.9325, 0.4259], ["O", 0.6774, 0.1945, 0.9017], ["B", 0.3004, 0.8438, 0.4953], ["Ba", 0.7835, 0.9681, 0.7671], ["B", 0.1843, 0.895, 0.2626], ["O", 0.8557, 0.7637, 0.3744], ["O", 0.7708, 0.6286, 0.5363], ["B", 0.6306, 0.6311, 0.8243], ["B", 0.6078, 0.4415, 0.401], ["O", 0.0605, 0.8265, 0.2392], ["O", 0.1264, 0.7479, 0.4158], ["O", 0.3808, 0.1301, 0.6902], ["Ba", 0.3911, 0.6622, 0.5649], ["O", 0.5848, 0.8088, 0.4067], ["B", 0.1284, 0.1699, 0.359], ["O", 0.3135, 0.7096, 0.659], ["B", 0.2556, 0.1541, 0.2586], ["B", 0.467, 0.7482, 0.3792], ["B", 0.2799, 0.3224, 0.251], ["Ba", 0.2718, 0.413, 0.445], ["B", 0.0655, 0.1705, 0.8324], ["O", 0.4547, 0.6632, 0.4717], ["O", 0.6586, 0.812, 0.5632], ["O", 0.9938, 0.6346, 0.6232], ["O", 0.0635, 0.0365, 0.3443], ["B", 0.7301, 0.8496, 0.524], ["B", 0.2138, 0.8853, 0.4207], ["O", 0.4001, 0.0217, 0.8901], ["Ba", 0.7772, 0.936, 0.3335], ["B", 0.3576, 0.8369, 0.7471], ["O", 0.1615, 0.2896, 0.8569], ["B", 0.6982, 0.2882, 0.2555], ["O", 0.6817, 0.3447, 0.5987], ["Ba", 0.1975, 0.068, 0.5339], ["O", 0.6412, 0.6447, 0.3377], ["B", 0.4267, 0.8338, 0.6665], ["O", 0.5864, 0.949, 0.2697], ["O", 0.2533, 0.7865, 0.8798], ["O", 0.3503, 0.2781, 0.2802], ["O", 0.7515, 0.0825, 0.6282], ["O", 0.6229, 0.0955, 0.7853], ["B", 0.8223, 0.4398, 0.829], ["O", 0.16, 0.9292, 0.8806], ["B", 0.1039, 0.6656, 0.4559], ["B", 0.2944, 0.3594, 0.8686], ["O", 0.6556, 0.7954, 0.2217], ["O", 0.3253, 0.4142, 0.5403], ["B", 0.5236, 0.3898, 0.8582], ["B", 0.3394, 0.0927, 0.7363], ["Ba", 0.5865, 0.0929, 0.5678], ["B", 0.5521, 0.3327, 0.4797], ["O", 0.2199, 0.9719, 0.3854], ["B", 0.6164, 0.3678, 0.5649], ["O", 0.436, 0.1284, 0.7717], ["Ba", 0.8848, 0.9064, 0.627], ["O", 0.0499, 0.3637, 0.5862], ["O", 0.2931, 0.9339, 0.4611], ["O", 0.7974, 0.4246, 0.8787], ["O", 0.1886, 0.1676, 0.4019], ["B", 0.0234, 0.7279, 0.5938], ["O", 0.9922, 0.1832, 0.7982], ["B", 0.2676, 0.9172, 0.8841], ["O", 0.6222, 0.5144, 0.8441], ["O", 0.8304, 0.6261, 0.3071], ["B", 0.8188, 0.5145, 0.2872], ["O", 0.989, 0.5442, 0.4594], ["O", 0.8872, 0.1822, 0.3369], ["O", 0.2437, 0.7145, 0.7407], ["B", 0.9286, 0.3849, 0.2715], ["B", 0.9928, 0.4394, 0.4363], ["B", 0.0659, 0.2633, 0.5876], ["O", 0.3022, 0.4483, 0.2439], ["O", 0.6978, 0.8974, 0.682], ["B", 0.9403, 0.8171, 0.2366], ["O", 0.8889, 0.3123, 0.4514], ["B", 0.5717, 0.757, 0.4542], ["O", 0.2525, 0.0376, 0.2658], ["O", 0.7219, 0.3275, 0.8039], ["O", 0.3878, 0.3351, 0.848], ["O", 0.0731, 0.1561, 0.59], ["O", 0.5898, 0.3407, 0.4324], ["B", 0.4343, 0.6702, 0.8405], ["O", 0.3392, 0.4631, 0.9017], ["O", 0.1846, 0.1982, 0.2296], ["O", 0.8247, 0.7194, 0.2121], ["B", 0.7626, 0.6334, 0.3501], ["O", 0.5537, 0.3044, 0.8833], ["O", 0.8753, 0.9581, 0.5258], ["H", 0.6403, 0.8671, 0.2377], ["H", 0.4967, 0.8768, 0.2619], ["H", 0.5937, 0.0924, 0.2452], ["H", 0.2413, 0.4493, 0.2201], ["H", 0.5876, 0.1152, 0.9013], ["H", 0.1065, 0.0314, 0.8663], ["H", 0.4068, 0.1095, 0.8879], ["H", 0.266, 0.4692, 0.9164]]}, "structure_after_r2scan": {"lattice_angstrom": [[11.424, 0.0, 0.0], [-5.712, 9.894, 0.0], [0.0, 0.0, 27.755]], "sites_fractional": [["W", 0.1745, 0.693, 0.0603], ["Se", 0.8413, 0.3598, 0.0008], ["Se", 0.8412, 0.3598, 0.121], ["W", 0.3409, 0.0264, 0.0608], ["Se", 0.0077, 0.6926, 0.9999], ["Se", 0.0085, 0.6929, 0.1204], ["W", 0.1736, 0.1918, 0.061], ["Se", 0.8412, 0.8597, 0.0001], ["Se", 0.8411, 0.8615, 0.1192], ["W", 0.3415, 0.5259, 0.0602], ["Se", 0.0086, 0.1935, 0.0001], ["Se", 0.0069, 0.1924, 0.1209], ["W", 0.5078, 0.8594, 0.0603], ["Se", 0.1742, 0.5258, 0.0003], ["Se", 0.175, 0.5262, 0.1205], ["W", 0.5082, 0.3594, 0.0609], ["Se", 0.1749, 0.0266, 0.0004], ["Se", 0.1738, 0.0253, 0.1211], ["W", 0.6737, 0.6923, 0.0602], ["Se", 0.3409, 0.3574, 0.0009], ["Se", 0.3409, 0.3593, 0.1208], ["W", 0.8409, 0.0276, 0.0599], ["Se", 0.5076, 0.6927, 0.9998], ["Se", 0.5071, 0.6923, 0.1203], ["W", 0.6743, 0.1928, 0.0607], ["Se", 0.3412, 0.8602, 0.0003], ["Se", 0.3412, 0.8592, 0.1207], ["W", 0.8412, 0.5266, 0.0607], ["Se", 0.5077, 0.1929, 0.0008], ["Se", 0.5078, 0.1929, 0.1211], ["W", 0.0084, 0.8595, 0.0603], ["Se", 0.6742, 0.5256, 0.0002], ["Se", 0.6742, 0.5265, 0.1207], ["W", 0.0077, 0.3591, 0.0607], ["Se", 0.6737, 0.0268, 0.9999], ["Se", 0.6742, 0.0257, 0.1207], ["B", 0.512, 0.5527, 0.3633], ["O", 0.917, 0.4667, 0.2854], ["B", 0.0972, 0.9779, 0.3989], ["O", 0.0631, 0.4475, 0.403], ["O", 0.3203, 0.0875, 0.5884], ["B", 0.7367, 0.256, 0.7715], ["O", 0.3138, 0.6602, 0.8299], ["O", 0.4142, 0.5923, 0.3631], ["O", 0.7976, 0.2372, 0.2601], ["Ba", 0.0875, 0.4589, 0.7803], ["O", 0.4799, 0.8906, 0.7127], ["B", 0.8588, 0.0679, 0.5052], ["O", 0.0121, 0.3299, 0.2994], ["B", 0.8199, 0.6573, 0.5016], ["O", 0.6808, 0.361, 0.2713], ["O", 0.1512, 0.9974, 0.6511], ["O", 0.2218, 0.026, 0.7338], ["B", 0.2293, 0.6608, 0.6933], ["Ba", 0.883, 0.3907, 0.649], ["Ba", 0.4404, 0.0113, 0.3416], ["B", 0.8575, 0.2053, 0.4711], ["O", 0.4204, 0.8659, 0.5266], ["Ba", 0.0165, 0.8183, 0.8059], ["O", 0.8311, 0.2753, 0.7399], ["B", 0.7819, 0.7828, 0.2299], ["B", 0.2859, 0.0684, 0.6344], ["O", 0.6295, 0.3456, 0.512], ["B", 0.1142, 0.9785, 0.7002], ["O", 0.4814, 0.8062, 0.8721], ["O", 0.4114, 0.301, 0.4908], ["B", 0.8942, 0.7563, 0.4186], ["O", 0.5403, 0.9059, 0.6309], ["B", 0.6871, 0.9988, 0.6438], ["O", 0.2505, 0.8256, 0.2884], ["O", 0.3712, 0.7747, 0.3766], ["O", 0.1126, 0.2519, 0.3552], ["O", 0.0757, 0.8209, 0.5487], ["O", 0.4843, 0.443, 0.3925], ["O", 0.7644, 0.7725, 0.8057], ["B", 0.6932, 0.3405, 0.8844], ["O", 0.7522, 0.0936, 0.4949], ["O", 0.9869, 0.9163, 0.7145], ["B", 0.9889, 0.2383, 0.3379], ["O", 0.4042, 0.9325, 0.7843], ["B", 0.3475, 0.7713, 0.8615], ["O", 0.5615, 0.1262, 0.2539], ["O", 0.837, 0.6594, 0.4553], ["O", 0.1293, 0.5375, 0.6906], ["O", 0.9671, 0.1831, 0.4832], ["O", 0.7031, 0.4746, 0.3761], ["O", 0.8933, 0.8812, 0.2577], ["O", 0.0693, 0.0762, 0.8368], ["B", 0.5016, 0.0691, 0.775], ["Ba", 0.1757, 0.5917, 0.3257], ["O", 0.9413, 0.5647, 0.8017], ["O", 0.5241, 0.6591, 0.8159], ["O", 0.6877, 0.8025, 0.4778], ["O", 0.5151, 0.4242, 0.564], ["B", 0.4054, 0.3707, 0.5339], ["O", 0.2156, 0.6879, 0.4964], ["O", 0.991, 0.8854, 0.4309], ["O", 0.6929, 0.2278, 0.9001], ["B", 0.3203, 0.8249, 0.4966], ["Ba", 0.8067, 0.0034, 0.7602], ["B", 0.1922, 0.889, 0.2695], ["O", 0.8475, 0.7216, 0.3734], ["O", 0.7923, 0.6481, 0.5447], ["B", 0.652, 0.6673, 0.8207], ["B", 0.5844, 0.4076, 0.3987], ["O", 0.0752, 0.8242, 0.242], ["O", 0.1092, 0.724, 0.4288], ["O", 0.3856, 0.116, 0.6707], ["Ba", 0.3892, 0.6396, 0.5682], ["O", 0.5702, 0.7834, 0.4085], ["B", 0.1081, 0.1391, 0.3734], ["O", 0.3282, 0.7269, 0.6566], ["B", 0.255, 0.1436, 0.2688], ["B", 0.4482, 0.7207, 0.3833], ["B", 0.2713, 0.3078, 0.2588], ["Ba", 0.2506, 0.3992, 0.4443], ["B", 0.0956, 0.2008, 0.8212], ["O", 0.4499, 0.6304, 0.4731], ["O", 0.6513, 0.793, 0.5652], ["O", 0.0023, 0.6654, 0.6204], ["O", 0.0506, 0.0116, 0.3535], ["B", 0.7177, 0.8402, 0.5254], ["B", 0.2065, 0.8586, 0.4285], ["O", 0.4135, 0.0483, 0.8874], ["Ba", 0.7707, 0.9055, 0.3372], ["B", 0.3761, 0.8497, 0.7456], ["O", 0.1818, 0.32, 0.8479], ["B", 0.6797, 0.2432, 0.2598], ["O", 0.6799, 0.3678, 0.5955], ["Ba", 0.1569, 0.0681, 0.5226], ["O", 0.6288, 0.6197, 0.339], ["B", 0.4506, 0.8414, 0.6663], ["O", 0.5756, 0.9132, 0.2827], ["O", 0.2639, 0.8135, 0.8751], ["O", 0.3328, 0.2673, 0.2937], ["O", 0.7431, 0.1215, 0.6241], ["O", 0.634, 0.119, 0.7841], ["B", 0.8328, 0.4659, 0.8228], ["O", 0.173, 0.9576, 0.8784], ["B", 0.1072, 0.6436, 0.4665], ["B", 0.3127, 0.3901, 0.8626], ["O", 0.6577, 0.7635, 0.2266], ["O", 0.2941, 0.3779, 0.5376], ["B", 0.5451, 0.4268, 0.8548], ["B", 0.3538, 0.0964, 0.7186], ["Ba", 0.5596, 0.1002, 0.568], ["B", 0.5347, 0.3162, 0.4778], ["O", 0.2014, 0.9415, 0.3937], ["B", 0.6161, 0.3879, 0.5607], ["O", 0.4584, 0.1452, 0.7511], ["Ba", 0.8729, 0.8605, 0.6255], ["O", 0.0552, 0.3637, 0.5918], ["O", 0.3058, 0.9114, 0.4629], ["O", 0.8144, 0.4532, 0.8725], ["O", 0.1599, 0.1269, 0.4169], ["B", 0.0426, 0.7384, 0.5835], ["O", 0.0302, 0.2122, 0.7837], ["B", 0.2804, 0.9448, 0.8813], ["O", 0.6452, 0.5513, 0.8407], ["O", 0.8052, 0.5876, 0.3035], ["B", 0.7981, 0.4749, 0.2863], ["O", 0.9966, 0.5196, 0.4729], ["O", 0.87, 0.1493, 0.3538], ["O", 0.2532, 0.7385, 0.7366], ["B", 0.9077, 0.3415, 0.281], ["B", 0.9738, 0.4254, 0.4373], ["B", 0.0537, 0.253, 0.5917], ["O", 0.2866, 0.431, 0.2509], ["O", 0.7397, 0.9415, 0.6721], ["B", 0.9524, 0.8078, 0.2381], ["O", 0.855, 0.301, 0.4458], ["B", 0.5623, 0.7325, 0.4559], ["O", 0.2551, 0.0296, 0.2784], ["O", 0.7285, 0.3526, 0.7986], ["O", 0.4108, 0.3725, 0.8423], ["O", 0.0473, 0.1388, 0.5911], ["O", 0.5591, 0.3038, 0.4299], ["B", 0.4515, 0.7013, 0.8392], ["O", 0.3513, 0.4882, 0.8976], ["O", 0.1928, 0.1843, 0.2344], ["O", 0.8423, 0.7119, 0.2111], ["B", 0.7451, 0.5967, 0.3481], ["O", 0.572, 0.3412, 0.8813], ["O", 0.8552, 0.9614, 0.5261], ["H", 0.6381, 0.8296, 0.2424], ["H", 0.489, 0.843, 0.2711], ["H", 0.5778, 0.0473, 0.2542], ["H", 0.25, 0.4341, 0.2198], ["H", 0.6031, 0.1487, 0.9016], ["H", 0.1275, 0.0616, 0.8602], ["H", 0.42, 0.136, 0.8868], ["H", 0.2755, 0.4893, 0.9123]]}, "definitions": "The barrier for holes is the channel's valence edge less the insulator's, and that for electrons is the insulator's conduction edge less the channel's. By our own rule, the glass's valence edge passes over one filled level for every 20 anions, which in oxides usually puts it 0.2 to 0.7 eV under the highest, and with nitrogen can put it further. Its conduction edge passes over up to as many empty levels that are spread over fewer than ten atoms.", "run_times": ["r²SCAN and HSE06 on the channel in our DFT code, 2 runs (3 to 12 atoms): 24 to 45 s each on 16 vCPUs (AMD EPYC, Intel Xeon).", "melt, quench and vibrations of the glass with PET-MAD, 6 runs (120 atoms): 1,248 to 2,331 s each on 4 vCPUs (AMD EPYC, Intel Xeon).", "r²SCAN relaxation of the glass in our DFT code, 6 runs (120 atoms): 449 to 1,392 s each on 16 vCPUs (AMD EPYC, Intel Xeon).", "levels of the glass in our DFT code, once with HSE06 and twice with dielectric-dependent PBE0, 6 runs (120 atoms): 232 to 1,377 s each on 16 vCPUs (AMD EPYC, Intel Xeon).", "melt and quench of the film with PET-MAD, 16 runs (156 atoms): 1,257 to 3,129 s each on 4 vCPUs (AMD EPYC, Intel Xeon).", "relaxation of the sheet on the film with PET-MAD and D3, 16 runs (192 atoms): 306 to 1,503 s each on 4 vCPUs (AMD EPYC, Intel Xeon).", "r²SCAN+rVV10 relaxation of the stack in our DFT code, 16 runs (192 atoms): 70 to 248 s each on 16 vCPUs (AMD EPYC, Intel Xeon)."]}